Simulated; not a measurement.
{"formula": "Hf2CoPdCu2Al2", "space_group": "P-4m2", "property": "magnetocrystalline anisotropy and orbital moments", "method": {"name": "r²SCAN with spin–orbit coupling, in the projected form, by second variation, summed by tetrahedra", "program": "dft", "known_error": "On 20 ferromagnetic metals in our tests, given their measured structures and orders, it had the measured easy direction for 16 and the anisotropy constant within a factor of two for 10, but another order can reverse its sign. r²SCAN has no unique form for spins that can tilt. On 60 random magnets with small cells, in the DFT code but with smearing, older PAW data and coarser k-meshes, the spin–orbit part in its multicollinear form, which we trust less, differed from the projected form's by a median of 21%, and had the other sign for 6. In the projected form, second variation came within 10% of self-consistent runs for 56 of the 58 of those that had both."}, "notes": ["In the calculated order, spins are opposed in half of the Co–Co pairs at 4.37 Å and in all at 6.18 Å. The real crystal's pattern can be another.", "The anisotropy is for 0 K, and includes the dipolar energy. We haven't tested the orbital moments against measurements.", "The remaining notes are on the crystal's structure and ground state.", "r²SCAN puts the magnetic metals Cr, Fe and Co too low in energy beside many of their compounds, so one that has been made can seem unstable, most of all where that element is among its competing phases.", "r²SCAN can give a metal moments that are too large, or that the real one lacks, and can choose the wrong order."], "caution": "Some of these results are doubtful; see the notes after them.", "values": {"anisotropy_constant_MJ_per_m3": 0.018, "anisotropy_energy_meV_per_magnetic_atom": 0.014, "easy_axis": "c", "hard_axis": "b", "direction_is_clear_of_the_k_point_error": false, "orbital_moments_μB": {"spins along c": {"Hf": 0.006, "Co": 0.072}, "spins along a": {"Hf": 0.004, "Co": 0.075}}}, "structure": {"cell": {"a": 4.369, "c": 6.253}, "sites": [["Hf", "2g", 0, 0.5, 0.2403], ["Co", "1a", 0, 0, 0], ["Pd", "1c", 0.5, 0.5, 0.5], ["Cu", "1b", 0.5, 0.5, 0], ["Cu", "1d", 0, 0, 0.5], ["Al", "2g", 0, 0.5, 0.7574]], "relaxed_in": "r²SCAN", "starting_structure": "a calculated one from the Open Quantum Materials Database"}, "ground_state": {"method": "r²SCAN", "program": "dft", "energy_above_hull_meV_per_atom": 32, "magnetic_order": "antiferromagnetic"}, "notes_on_the_results": {"notes": ["Spin–orbit coupling is added to the collinear state by second variation. In r²SCAN the spin moments within atomic spheres are Hf ±0.04 and 0.00; Co ±1.48 μB.", "The easiest direction comes out as c. Spins along a cost 0.0137 meV per magnetic atom more, and along b, the hardest, 0.0814. The barrier between the first two is K = 0.0184 MJ/m³, to within about 0.0192 from the k-points and how they are summed. K is too near its error, so which direction is easier isn't settled. The order has less symmetry than the crystal, and this is for the domain whose spins are reversed by the shortest step along b and kept by that along a.", "In meV per magnetic atom, the energy along a less that along c is made of −0.0029 from spin–orbit coupling in second variation with smearing, +0.0196 from removing the smearing and −0.0029 from the dipolar fields between the atoms (without a sample's shape). Half the change in each element's spin–orbit energy is Hf +0.0292, Co −0.0457, Pd +0.0284, Cu −0.0129, Al +0.0000. That splits what two elements cause together equally between them, and would add up to the first part if second order were exact. The shares leave out what removing the smearing adds, so they are at best a rough guide to which element causes the anisotropy.", "Orbital moments are means over a site's atoms, projected on orthogonalised (Löwdin) atomic orbitals, in second variation, and positive where parallel to the atom's spin.", "The elements' parts nearly cancel, so second variation may be far off a self-consistent result.", "The dipolar part is summed over the spin density of the run without spin–orbit coupling. It leaves out each atom's field on itself, taking an atom to be all the points that lie nearest to it. With touching spheres as the atoms, it would be −0.0031 meV per magnetic atom, in place of −0.0029.", "In its projected form, r²SCAN sees the spin density only along the direction that is being tested, so a tilt of the spins away from that direction has no exchange field.", "The finest k-mesh has 1,200 points. The directions' energies are summed on it by tetrahedra, which have no smearing but converge more slowly with the k-mesh. The density, the spin and orbital moments and the elements' shares have a Gaussian smearing of 0.1 eV. The PAW data and the cutoff, of 561 eV, are the defaults of the DFT code."]}, "run_times": {"this_property": ["r²SCAN single point (16 atoms, 150 k-points, spin-polarised): 76 s on 8 vCPUs (Intel Xeon).", "NumPy and SciPy, dipolar sum over the spin density: 8 s on 8 vCPUs (Intel Xeon).", "r²SCAN single point with force-theorem magnetic anisotropy, continued from the converged state (16 atoms, 150 k-points, 1,200-point k-mesh for the non-self-consistent bands, spin-polarised): 9.5 min on 8 vCPUs (Intel Xeon).", "Together these used 87 vCPU-minutes."]}}